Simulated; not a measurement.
{"formula": "CeScS3", "space_group": "Pnma", "property": "orbital make-up of the electronic states", "method": {"name": "r²SCAN, with Löwdin's projections of the states", "program": "our DFT code", "known_error": "In our tests on 61 crystals, our DFT code and VASP agreed within 0.05 eV on a centre and 1 point on a share nine times in ten, but another choice of orbitals often changes a share by 10 to 60% of itself, and typically moves a centre by 0.1 eV, or by 0.3 for an early metal's d and 0.7 for a metal's p."}, "notes": ["Our DFT code projects the states on free atoms' orbitals, made orthogonal by Löwdin's method, and our own script averages over energy, so counts and shares are approximate.", "A shell's centre is the mean energy of the middle 80% of its filled states, over all its element's atoms, and its marks are the means around their 10% and 90% points. Its count includes its share of the bonds, so a formally empty shell has one too.", "The shares of the highest filled and the lowest empty state are means over any states that are degenerate with them. Those within 0.3 eV can differ, since a flatter band nearby can outweigh that state.", "The rest of the states lies in shells that aren't named, such as most elements' outer s, or in no orbital, as between the atoms. Most metals' empty p shells aren't projected on, so their neighbours' counts and shares take in part of that weight.", "The d shells of Ce and Sc are wide enough to take in part of the neighbours' states, so their weight in the filled states can be too high.", "These states are calculated without spin–orbit coupling, which would split Ce 4f.", "The remaining notes are on the crystal's structure and ground state.", "r²SCAN leaves the 4f electron of trivalent Ce at the Fermi level, which can make an insulator a metal. A partly filled 4f shell has several states in r²SCAN, and a calculation can end in one that is up to 0.1 eV per atom above the lowest.", "r²SCAN can choose the wrong magnetic order, or give one to a crystal that really has none."], "caution": "The crystal's structure or ground state is in some doubt; see the notes after the results.", "structure": {"cell": {"a": 7.184, "b": 9.58, "c": 6.533}, "sites": [["Ce", "4c", 0.0964, 0.25, 0.4659], ["Sc", "4a", 0, 0, 0], ["S", "4c", 0.4636, 0.25, 0.6245], ["S", "8d", 0.188, 0.5605, 0.6796]], "relaxed_in": "r²SCAN", "starting_structure": "a calculated one from the Materials Project"}, "values": {"filled_shells": {"Ce 5d": {"electrons_per_atom": 1.7, "centre_eV": null, "lower_mark_eV": null, "upper_mark_eV": -2.1}, "Ce 4f": {"electrons_per_atom": 1.2, "centre_eV": -0.27, "lower_mark_eV": -2.4, "upper_mark_eV": 0.0}, "Sc 3d": {"electrons_per_atom": 1.6, "centre_eV": null, "lower_mark_eV": null, "upper_mark_eV": -2.1}, "S 3p": {"electrons_per_atom": 4.7, "centre_eV": -3.08, "lower_mark_eV": -4.5, "upper_mark_eV": -1.8}}, "shares_within_0.3_eV_of_the_valence_band_top_percent": {"Ce 4f": 96, "S 3p": 2, "Sc 3d": 2}, "shares_within_0.3_eV_of_the_conduction_band_bottom_percent": {"Ce 4f": 90, "Sc 3d": 6, "Ce 5d": 2, "S 3p": 2, "the rest": 1}, "shares_of_the_highest_filled_state_percent": {"Ce 4f": 96, "S 3p": 3, "Sc 3d": 1}, "shares_of_the_lowest_empty_state_percent": {"Ce 4f": 74, "Sc 3d": 21, "Ce 5d": 3, "S 3p": 1, "the rest": 2}}, "ground_state": {"method": "r²SCAN", "program": "our DFT code", "energy_above_hull_meV_per_atom": 0, "magnetic_order": "antiferromagnetic", "kind_of_order_is_decided_in_this_method": false}, "notes_on_the_results": {"notes": ["Part of Ce 5d lies far down, among the s bands, which pull its lower mark down to −12.7 eV, and can pull its centre too, which comes out at −4.44 eV, so neither is given as a value.", "Part of Sc 3d lies far down, among the s bands, which pull its lower mark down to −9.8 eV, and can pull its centre too, which comes out at −3.71 eV, so neither is given as a value.", "Energies are from the valence-band top, and states are counted down to −12 eV, or −17 for Ce 5d, Sc 3d and S 3p. A shell may have gaps between its marks, so its centre is a mean and needn't be a level. Weight in a distant band can pull a mark far out, and the centre too.", "The remaining notes are on the crystal's structure and ground state.", "The magnetic order is undecided, since the lowest states are too close to rank with confidence.", "The gap depends on the order: in r²SCAN and on the same k-points, another state, with a net moment of 0.5 μB per formula unit, has a gap that is 0.12 eV narrower.", "Beside the open 4f shell of trivalent Ce, the gap in r²SCAN usually opens at the 4f levels, and one of this size was typically a third of HSE06's in our tests."]}, "run_times": {"this_property": ["Our DFT code, r²SCAN single point with density of states (20 atoms, 60 k-points, 432-point k-mesh for the density of states, spin-polarised): 3.3 min on 16 vCPUs (AMD EPYC)."]}}